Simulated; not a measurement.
{"formula": "Lu2O2S", "space_group": "P-3m1", "property": "Seebeck coefficient against doping and temperature", "of": {"carriers": "holes"}, "method": {"name": "Boltzmann equation at a constant relaxation time, on HSE06's bands with spin–orbit coupling, as our own script fitted them to its levels and r²SCAN's", "program": "The DFT code and BoltzTraP2 26.3.1", "known_error": "In our only tests with gaps over 1 eV in r²SCAN, on three oxides and TiCoSb, whose gaps reach 2.2 eV, it fell short of all 14 measured coefficients, typically by a third."}, "notes": ["BoltzTraP2 interpolated the bands from 135 k-points that symmetry leaves distinct, and misses further points near the edges by about 1 meV.", "Each mass is that of one parabolic band with as many holes and the same conductivity or Seebeck coefficient.", "The values without an axis are for grains of all orientations side by side.", "While one sign of carrier conducts, the coefficient depends on how the relaxation time changes with energy, and not on its length. The second set of values has scattering in proportion to the density of states, which in doped crystals missed measurements by more, nearly always falling short, and sometimes had the wrong sign.", "Doping only moves the Fermi level in the static crystal's bands, which is crude at 10²¹ per cm³. Phonon drag and polarons are left out, and whether the crystal can be so doped or so heated isn't calculated.", "The remaining notes are on the crystal's structure and ground state.", "The gap in r²SCAN is typically 20 to 30% too narrow, by our tests."], "values": {"net_doping_per_cm3": [1e+18, 1e+19, 1e+20, 1e+21], "seebeck_coefficient_microvolt_per_K": {"300 K": [550, 355, 177, 61], "600 K": [659, 462, 270, 105], "900 K": [713, 515, 319, 137]}, "seebeck_coefficient_with_scattering_by_density_of_states_microvolt_per_K": {"300 K": [473, 280, 116, 46], "600 K": [589, 392, 206, 78], "900 K": [655, 457, 265, 106]}, "seebeck_coefficient_by_axis_microvolt_per_K": {"a": {"300 K": [552, 356, 178, 62], "600 K": [660, 462, 270, 105], "900 K": [714, 516, 320, 136]}, "c": {"300 K": [524, 328, 152, 53], "600 K": [633, 436, 247, 103], "900 K": [702, 505, 312, 149]}}, "conductivity_over_relaxation_time_1e18_per_ohm_m_s": {"300 K": [0.029, 0.28, 2.7, 25], "600 K": [0.026, 0.26, 2.6, 25], "900 K": [0.025, 0.25, 2.5, 24]}, "conductivity_over_relaxation_time_by_axis_1e18_per_ohm_m_s": {"a": {"300 K": [0.041, 0.41, 4.0, 37], "600 K": [0.038, 0.38, 3.8, 36], "900 K": [0.037, 0.37, 3.6, 35]}, "c": {"300 K": [0.0034, 0.034, 0.29, 1.9], "600 K": [0.0025, 0.025, 0.24, 1.9], "900 K": [0.0022, 0.022, 0.21, 1.9]}}, "fermi_level_below_the_valence_band_top_eV": {"300 K": [-0.1, -0.03, 0.04, 0.2], "600 K": [-0.26, -0.14, -0.01, 0.18], "900 K": [-0.44, -0.26, -0.08, 0.17]}, "conductivity_mass_in_electron_masses": {"300 K": [0.98, 0.99, 1.0, 1.1], "600 K": [1.1, 1.1, 1.1, 1.1], "900 K": [1.1, 1.1, 1.1, 1.2]}, "seebeck_mass_in_electron_masses": {"300 K": [1.6, 1.6, 1.7, 2.1], "600 K": [1.8, 1.8, 1.8, 1.9], "900 K": [1.8, 1.8, 1.8, 1.8]}, "highest_power_factor_over_relaxation_time_1e10_W_per_m_K2_s": {"300 K": 10, "600 K": 29, "900 K": 45}, "doping_at_that_power_factor_per_cm3": {"300 K": 6e+20, "600 K": 6e+20, "900 K": 8e+20}, "seebeck_coefficient_at_that_power_factor_microvolt_per_K": {"300 K": 80, "600 K": 138, "900 K": 157}, "with_a_coefficient_of_at_least_100_microvolt_per_K": {"highest_power_factor_over_relaxation_time_1e10_W_per_m_K2_s": {"300 K": 10}, "doping_at_that_power_factor_per_cm3": {"300 K": 4e+20}, "seebeck_coefficient_at_that_power_factor_microvolt_per_K": {"300 K": 100}}, "gap_of_these_bands_eV": 4.11}, "structure": {"cell": {"a": 3.699, "c": 6.479}, "sites": [["Lu", "2d", "1/3", "2/3", 0.283], ["O", "2d", "1/3", "2/3", 0.6294], ["S", "1a", 0, 0, 0]], "relaxed_in": "r²SCAN", "starting_structure": "a calculated one from the Materials Project"}, "ground_state": {"method": "r²SCAN", "program": "dft", "energy_above_hull_meV_per_atom": 0, "magnetic_order": "none"}, "notes_on_the_results": {"notes": ["The bands are r²SCAN's, corrected by a fit to HSE06's own levels at 57 k-points. Near the edges the fit misses a point that is left out of it by about 2 meV, on average.", "The bands have a gap of 4.11 eV, against a gap of 3.42 eV in r²SCAN with spin–orbit coupling.", "Within 0.3 eV of their top, the valence bands have maxima at A (one valley) and at A (one valley, 0.12 eV lower). Valleys with a barrier of under 15 meV between them count as one.", "The highest power factor is sought among the dopings of 10¹⁷ to 10²¹ per cm³ that give the coefficient the carriers' own sign, and leave the Fermi level within 0.5 eV of the gap. At 300 K its coefficient is under 100 μV/K in size, so the carriers' own conduction of heat would leave a poor thermoelectric."]}, "run_times": {"this_property": ["r²SCAN+SOC single point with band energies, 5 runs (5 atoms, 144 k-points): from 8 s (bands at 12 k-points) to 13 s (bands at 69 k-points) on 4 vCPUs (AMD EPYC), summing to 49 s.", "r²SCAN+SOC single point with band energies (5 atoms, 144 k-points, bands at 96 k-points): 7 s on 16 vCPUs (AMD EPYC).", "Gaussian-process model of a hybrid's correction to the bands, 3 runs: 1 to 2 s each on 4 vCPUs (AMD EPYC), summing to 4 s.", "HSE06+SOC single point with band energies, 2 runs (5 atoms, 75 k-points, light settings): 37 s (bands at 20 k-points) and 45 s (bands at 25 k-points) on 16 vCPUs (AMD EPYC).", "BoltzTraP2, band interpolation and Boltzmann transport (5 atoms, 4 bands, 135 irreducible k-points): 4 s on 4 vCPUs (AMD EPYC).", "BoltzTraP2, band interpolation and search for valleys (5 atoms, 4 bands, 135 irreducible k-points): 3 s on 4 vCPUs (AMD EPYC).", "Together these used 28 vCPU-minutes."]}}